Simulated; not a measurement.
{"formula": "NaSrAs", "space_group": "Pnma", "property": "electric field gradients and quadrupole couplings", "method": {"name": "r²SCAN+rVV10", "program": "dft", "known_error": "In our tests on 74 crystals, 83 quadrupole couplings of various elements lay typically 10% from the measured ones, and within 25% four times in five, though small ones can be far off."}, "notes": ["The gradients are for atoms at rest. Vzz is the tensor's principal value of largest size. A coupling is the size of eQVzz/h, for the isotope's tabulated quadrupole moment Q (Stone, IAEA, INDC(NDS)-0833, 2021).", "The remaining notes are on the crystal's structure and ground state.", "The gap in r²SCAN+rVV10 is typically 20 to 30% too narrow, by our tests."], "caution": "Some of these results are doubtful; see the notes after them.", "structure": {"cell": {"a": 7.79, "b": 4.584, "c": 9.001}, "sites": [["Na", "4c", 0.1369, 0.25, 0.0614], ["Sr", "4c", 0.0353, 0.25, 0.6822], ["As", "4c", 0.2501, 0.25, 0.38]], "relaxed_in": "r²SCAN+rVV10", "starting_structure": "a guess, made by putting other elements into another crystal's structure, and relaxing or resizing it with learned potentials"}, "values": {"sites": {"Na": {"Vzz_1e21_V_per_m2": 0.47, "asymmetry": 0.95, "isotope": "23Na", "quadrupole_coupling_size_MHz": 1.19, "highest_NQR_line_MHz": 0.677}, "Sr": {"Vzz_1e21_V_per_m2": 4.67, "asymmetry": 0.05, "isotope": "87Sr", "quadrupole_coupling_size_MHz": 34.4, "highest_NQR_line_MHz": 5.74}, "As": {"Vzz_1e21_V_per_m2": 4.03, "asymmetry": 0.23, "Vzz_axis": "at 51° to its shortest bond (to Na)", "isotope": "75As", "quadrupole_coupling_size_MHz": 30.3, "highest_NQR_line_MHz": 15.3}}}, "ground_state": {"method": "r²SCAN+rVV10", "program": "dft", "energy_above_hull_meV_per_atom": 8, "magnetic_order": "none"}, "notes_on_the_results": {"notes": ["By Löwdin's projections, As's p orbital along the axis of Vzz holds 1.44 electrons, and the two across it 1.45 each on average. These counts move charge from anions to cations, so they compare only between sites with like neighbours, and to about 0.03 electron. In our tests an imbalance of under 0.2 electron followed the gradient poorly.", "Where the asymmetry is near 1, Vzz's sign and axis say little.", "The remaining notes are on the crystal's structure and ground state.", "The crystal lies 8 meV per atom above another structure of this formula, a measured one (COD 8104016) in space group P-62m."]}, "run_times": {"this_property": ["r²SCAN+rVV10 single point with electric field gradients (12 atoms, 128 k-points): 37 s on 4 vCPUs (Intel Xeon).", "r²SCAN+rVV10 single point (12 atoms, 128 k-points): 41 s on 4 vCPUs (Intel Xeon).", "Together these used 5.2 vCPU-minutes."]}}